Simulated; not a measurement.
{"formula": "C14H13NO4S", "space_group": "P2_1", "property": "orbital make-up of the electronic states", "method": {"name": "r²SCAN+rVV10, with Löwdin's projections of the states", "program": "our DFT code", "known_error": "In our tests on 61 crystals, our DFT code and VASP agreed within 0.05 eV on a centre and 1 point on a share nine times in ten, but another choice of orbitals often changes a share by 10 to 60% of itself, and typically moves a centre by 0.1 eV, or by 0.3 for an early metal's d and 0.7 for a metal's p."}, "notes": ["Our DFT code projects the states on free atoms' orbitals, made orthogonal by Löwdin's method, and our own script averages over energy, so counts and shares are approximate.", "A shell's centre is the mean energy of the middle 80% of its filled states, over all its element's atoms, and its marks are the means around their 10% and 90% points. Its count includes its share of the bonds, so a formally empty shell has one too.", "Energies are from the valence-band top, and states are counted down to −12 eV. A shell may have gaps between its marks, so its centre is a mean and needn't be a level. Weight in a distant band can pull a mark far out, and the centre too.", "The shares of the highest filled and the lowest empty state are means over any states that are degenerate with them. Those within 0.3 eV can differ, since a flatter band nearby can outweigh that state.", "The rest of the states lies in shells that aren't named, such as most elements' outer s, or in no orbital, as between the atoms.", "The remaining notes are on the crystal's structure and ground state.", "In a crystal of molecules, the gap in r²SCAN+rVV10 was typically 35 to 45% narrower than by G₀W₀ in our tests."], "caution": "Some of these results are doubtful; see the notes after them.", "structure": {"cell": {"a": 8.082, "b": 5.144, "c": 15.122, "beta": 100.46}, "sites": [["C", "2a", 0.0809, 0, 0.2679], ["C", "2a", 0.1406, 0.2547, 0.9785], ["C", "2a", 0.1647, 0.3382, 0.4499], ["C", "2a", 0.1644, 0.3372, 0.5417], ["C", "2a", 0.1739, 0.0429, 0.9274], ["C", "2a", 0.2411, 0.1425, 0.3105], ["C", "2a", 0.2282, 0.2868, 0.0659], ["C", "2a", 0.2496, 0.1444, 0.4117], ["C", "2a", 0.2482, 0.1419, 0.5959], ["C", "2a", 0.2922, 0.8583, 0.9643], ["C", "2a", 0.3342, 0.9497, 0.4658], ["C", "2a", 0.3329, 0.9489, 0.5577], ["C", "2a", 0.3506, 0.1046, 0.1006], ["C", "2a", 0.3824, 0.888, 0.0509], ["H", "2a", 0.0471, 0.3971, 0.9501], ["H", "2a", 0.0985, 0.4896, 0.4077], ["H", "2a", 0.0993, 0.4912, 0.5704], ["H", "2a", 0.1076, 0.0232, 0.8587], ["H", "2a", 0.1593, 0.5605, 0.7564], ["H", "2a", 0.2055, 0.4542, 0.1056], ["H", "2a", 0.2322, 0.343, 0.2863], ["H", "2a", 0.2486, 0.1399, 0.6676], ["H", "2a", 0.315, 0.6904, 0.9252], ["H", "2a", 0.403, 0.7993, 0.4376], ["H", "2a", 0.3849, 0.8227, 0.2799], ["H", "2a", 0.3983, 0.7953, 0.599], ["H", "2a", 0.4777, 0.7485, 0.0795], ["O", "2a", 0.0521, 0.6518, 0.7353], ["O", "2a", 0.0789, 0.7751, 0.2435], ["O", "2a", 0.3716, 0.5076, 0.7914], ["O", "2a", 0.4817, 0.4296, 0.2249], ["N", "2a", 0.3881, 0.0203, 0.2851], ["S", "2a", 0.4755, 0.1543, 0.2076]], "relaxed_in": "r²SCAN+rVV10", "starting_structure": "a measured one from the Crystallography Open Database"}, "values": {"filled_shells": {"C 2p": {"electrons_per_atom": 2.8, "centre_eV": -4.44, "lower_mark_eV": -9.1, "upper_mark_eV": -0.7}, "H 1s": {"electrons_per_atom": 0.7, "centre_eV": -5.63, "lower_mark_eV": -9.8, "upper_mark_eV": -2.6}, "O 2p": {"electrons_per_atom": 4.7, "centre_eV": -4.0, "lower_mark_eV": -7.9, "upper_mark_eV": -1.8}, "N 2p": {"electrons_per_atom": 3.9, "centre_eV": -5.15, "lower_mark_eV": -10.0, "upper_mark_eV": -1.0}, "S 3p": {"electrons_per_atom": 1.6, "centre_eV": -7.65, "lower_mark_eV": -10.7, "upper_mark_eV": -4.4}}, "shares_within_0.3_eV_of_the_valence_band_top_percent": {"C 2p": 90, "O 2p": 7, "H 1s": 1, "N 2p": 1, "the rest": 1}, "shares_within_0.3_eV_of_the_conduction_band_bottom_percent": {"C 2p": 82, "S 3p": 4, "O 2p": 3, "N 2p": 3, "the rest": 7}, "shares_of_the_highest_filled_state_percent": {"C 2p": 97, "O 2p": 2, "N 2p": 1, "the rest": 1}, "shares_of_the_lowest_empty_state_percent": {"C 2p": 82, "S 3p": 4, "N 2p": 3, "O 2p": 3, "the rest": 7}}, "ground_state": {"method": "r²SCAN+rVV10", "program": "our DFT code", "energy_above_hull_meV_per_atom": 218, "magnetic_order": "none"}, "notes_on_the_results": {"notes": ["What a shell has below the lowest energy that is counted, as in the 2s bands of N, O and F, is left out, so its count can be short. That limit may run through a band here, so the marks and centres of N 2p and S 3p may depend on it.", "The remaining notes are on the crystal's structure and ground state.", "Its volume ends 7% smaller than in the measured structure from which it began. The calculation leaves out thermal and zero-point expansion."]}, "run_times": {"this_property": ["Our DFT code, r²SCAN+rVV10 single point with density of states (66 atoms, 60 k-points, 308-point k-mesh for the density of states): 6.3 min on 16 vCPUs (Intel Xeon)."]}}